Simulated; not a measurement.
{"formula": "BaSnS2", "space_group": "P2_1/c", "property": "the gap, split-off energies, and Rashba and valley splittings of an insulator", "method": {"name": "a study of the band edges with spin–orbit coupling, starting from the crystal as relaxed in r²SCAN+rVV10", "program": "dft", "settings": {"functional": "r2SCAN"}, "run_in": "r²SCAN with spin–orbit coupling", "as_run": ["The DFT code calculated the crystal again in r²SCAN with spin–orbit coupling, self-consistently and with no atom moved."], "in_general": "The DFT code finds the band edges self-consistently with spin–orbit coupling, on the ground state's structure. A Rashba or other linear coefficient is half the slope at which the spins' branches part, from where time reversal joins them. In r²SCAN, split-off energies lie typically 5% under the measurements in Carrier and Wei (arXiv:cond-mat/0403409). One giant Rashba splitting matches Sakano's photoemission (arXiv:1205.3005). The gaps are too narrow. The DFT code gives the levels and spins. Our own scripts take their differences and slopes, and take the crystal field out of a split-off energy by Hopfield's model."}, "notes": ["The DFT code calculated the crystal again in r²SCAN with spin–orbit coupling, self-consistently and with no atom moved.", "The crystal has an inversion, which with time reversal keeps every level twofold, so no band's spins are split."], "values": {"band_gap_with_spin–orbit_coupling_in_r²SCAN_in_eV": 2.03, "split-off_energy_of_the_valence_edge_in_r²SCAN_in_eV": null, "spin_splitting_at_the_valence_edge_in_r²SCAN_in_meV": 0, "linear_coefficient_of_the_valence_edge's_spin_splitting_in_r²SCAN_in_eV_Å": 0, "share_of_Rashba's_pattern_in_the_valence_edge's_spins_in_r²SCAN_in_%": 0, "share_of_the_valence_edge's_spins_on_one_axis_in_r²SCAN_in_%": null, "overall_share_of_the_valence_edge's_spins_on_one_axis_in_r²SCAN_in_%": null, "split-off_energy_of_the_conduction_edge_in_r²SCAN_in_eV": null, "spin_splitting_at_the_conduction_edge_in_r²SCAN_in_meV": 0, "linear_coefficient_of_the_conduction_edge's_spin_splitting_in_r²SCAN_in_eV_Å": 0, "share_of_Rashba's_pattern_in_the_conduction_edge's_spins_in_r²SCAN_in_%": 0, "share_of_the_conduction_edge's_spins_on_one_axis_in_r²SCAN_in_%": null, "overall_share_of_the_conduction_edge's_spins_on_one_axis_in_r²SCAN_in_%": null, "valley_splitting_of_the_valence_edge_in_r²SCAN_in_meV": 0}, "structure": {"cell": {"a": 6.102, "b": 12.155, "c": 6.262, "beta": 97.26}, "sites": [["Ba", "4e", 0.063, 0.1188, 0.2594], ["Sn", "4e", 0.4527, 0.6317, 0.6979], ["S", "4e", 0.1311, 0.125, 0.7669], ["S", "4e", 0.4221, 0.6605, 0.1061]], "relaxed_in": "r²SCAN+rVV10", "starting_structure": "a measured one from the Crystallography Open Database"}, "notes_on_the_results": {"notes": ["Band gap with the coupling: 2.03 eV, indirect, from a point near k = (0.47, 0, −0.35) to the zone-boundary point k = (0.5, 0, 0), against 2.05 eV without it. Here k is in the reciprocal axes of the conventional cell.", "Without the coupling, neither edge is a threefold level that lies clear of the other bands, so no split-off energy is given."]}, "run_times": {"this_calculation": ["r²SCAN single point (16 atoms, 20 k-points): 9 s on 4 vCPUs (AMD EPYC).", "r²SCAN single point (16 atoms, 84 k-points): 9 s on 16 vCPUs (AMD EPYC).", "r²SCAN single point with band energies, 3 runs (16 atoms, 20 k-points): from 9 s (bands at 33 k-points) to 11 s (bands at 64 k-points) on 16 vCPUs (AMD EPYC), summing to 30 s.", "r²SCAN single point with band energies (16 atoms, 20 k-points, bands at 11 k-points): 15 s on 4 vCPUs (AMD EPYC).", "r²SCAN+SOC single point with band energies (16 atoms, 20 k-points, with a search for the band edges over many further k-points): 25 s on 16 vCPUs (AMD EPYC).", "Together these used 19 vCPU-minutes."]}}